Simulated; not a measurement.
{"formula": "InCl3", "space_group": "C2/m", "property": "relaxed structure and ground state", "method": {"name": "vdW-DF3-opt2", "program": "VASP 6.6.1", "in_general": "The crystal is relaxed with density functional theory in VASP, a plane-wave PAW code, using vdW-DF3-opt2, a nonlocal van der Waals functional, with spin. DFT starts from a learned potential's guess (PET-MAD or PET-OMat) where that lies near the starting structure, and from the starting structure too where the guess goes far. A few collinear magnetic orders are tried wherever a moment survives, and the relaxation keeps the starting symmetry unless such an order lowers it. All this is at 0 K, for perfectly ordered crystals, without zero-point energy, spin–orbit coupling or a Hubbard U. VASP gives the energies, forces and stresses, and our own optimiser moves the atoms and the cell, with the stress corrected for the finite cutoff."}, "values": {"volume_Å3_per_atom": 26.28, "density_g_per_cm3": 3.49, "formation_energy_eV_per_atom": -1.289, "band_gap_eV": 3.22, "least_direct_gap_eV": 3.28, "magnetic_order": "none"}, "structure": {"cell": {"a": 6.427, "b": 11.117, "c": 6.249, "beta": 109.66}, "sites": [["In", "4g", 0, 0.1664, 0], ["Cl", "4i", 0.2298, 0, 0.249], ["Cl", "8j", 0.246, 0.174, 0.7553]], "relaxed_in": "vdW-DF3-opt2", "starting_structure": "a calculated one from the Materials Cloud three-dimensional crystals database, as copied in the data set Massive Atomic Diversity", "before_relaxation": {"space_group": "C2/m", "cell": {"a": 6.454, "b": 11.174, "c": 6.597, "beta": 108.52}, "sites": [["In", "4g", 0, 0.1666, 0], ["Cl", "4i", 0.2167, 0, 0.2319], ["Cl", "8j", 0.2466, 0.1786, 0.7694]]}}, "notes_on_the_results": {"notes": ["Relaxed InCl₃: space group C2/m, 8 atoms in the primitive cell, 26.28 Å³ per atom, 3.49 g/cm³", "Neighbours: In has 6 Cl (4 at 2.54 and 2 at 2.55 Å) [InCl₆ octahedron, angles 86 to 92°]. Cl1 has 2 In at 2.55 Å (93° apart). Cl2 has 2 In at 2.54 Å (94° apart). The shortest In–In distance is 3.70 Å.", "The strongest bonds, judged by their lengths, form layers, and the shortest contact between those is Cl–Cl at 3.63 Å.", "Formation energy: −1.289 eV per atom, from tetragonal In (space group I4/mmm) and Cl₂ molecules.", "Magnetism: no moments survive from a start with parallel spins.", "Band gap (vdW-DF3-opt2): 3.22 eV, indirect, from the zone-boundary point k = (0, 1, 0) to Γ. The least direct gap is 3.28 eV, at Γ. Here k is in the reciprocal axes of the conventional cell."]}, "run_times": {"this_calculation": ["VASP, vdW-DF3-opt2 single point (8 atoms, 3×3×3 k-mesh, spin-polarised, light settings): 52 s on 16 vCPUs (AMD EPYC).", "The learned potential PET-OMat, finite-difference Hessian to precondition DFT's relaxation, 2 runs (8 atoms): 14 to 16 s each on 4 vCPUs (Intel Xeon).", "VASP, vdW-DF3-opt2 relaxation, 2 runs (8 atoms): 2.2 min (3×3×3 k-mesh, 4 steps) and 2.2 min (96 k-points, 3 steps) on 16 vCPUs (AMD EPYC).", "VASP, vdW-DF3-opt2 single point with band energies (8 atoms, 40 k-points, bands at 138 k-points): 91 s on 16 vCPUs (AMD EPYC).", "Together these used 1.8 vCPU-hours."]}}